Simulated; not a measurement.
{"formula": "KY3Ag2Se6", "space_group": "C2/m", "property": "relaxed structure and formation energy", "method": {"name": "r²SCAN+rVV10", "program": "dft"}, "notes": ["The hull is built from a list of measured and predicted phases of these elements, in the same method. Most of those were relaxed by a learned potential and then loosely by DFT, which in a few left the potential's cell as it was.", "In our tests the cohesive energies of 22 transition metals missed by 0.4 eV per atom on average, and a compound carries its elements' errors in proportion.", "A label such as Y1 counts that element's sites, in the structure's order.", "The formation energy is relative to bcc K, fcc Ag, hcp Y (ferromagnetic in r²SCAN+rVV10, unlike the real metal; the moments lower that metal by about 40 meV per Y atom) and trigonal Se.", "Our list of phases has no other structure of this formula, so none was compared.", "r²SCAN+rVV10 puts Cu's and Ag's filled d levels too high, so such a compound's gap is typically 0.6 to 1.1 eV too narrow, and can close."], "values": {"formation_energy_eV_per_atom": -1.582, "energy_above_hull_meV_per_atom": 58, "cohesive_energy_eV_per_atom": 4.62, "band_gap_eV": 1.94, "gap_is_direct": false, "least_direct_gap_eV": 2.32, "density_g_per_cm3": 5.37, "volume_Å3_per_atom": 25.66, "magnetic_order": "none", "dimensions_of_bonding": 3, "is_polar": false, "nearest_neighbours_Å": {"Ag–Se": 2.78, "Y–Se": 2.8, "K–Se": 3.05}, "neighbours": {"K": "6 Se (4 at 3.05 and 2 at 3.18 Å) [KSe₆ octahedron, angles 81 to 99°]", "Ag": "5 Se (1 at 2.78, 2 at 2.88 and 2 at 2.98 Å) [AgSe₅ square pyramid]", "Y1": "6 Se (4 at 2.80 and 2 at 2.93 Å) [YSe₆ octahedron, angles 85 to 95°]", "Y2": "6 Se (2 at 2.83, 2 at 2.90 and 2 at 2.92 Å) [YSe₆ octahedron, angles 87 to 96°]", "Se1": "3 Ag (1 at 2.78 and 2 at 2.98 Å) and 3 Y (2 at 2.90 and 1 at 2.93 Å)", "Se2": "3 Y (1 at 2.83 and 2 at 2.92 Å), 2 Ag at 2.88 Å and 1 K at 3.18 Å", "Se3": "3 Y (2 at 2.80 and 1 at 2.83 Å) and 2 K at 3.05 Å"}, "shortest_distances_of_other_pairs_Å": {"Ag–Y": 3.79, "Ag–Ag": 3.82}, "lowest_mixture_of_other_formulas": [{"formula": "YAgSe2", "space_group": "P-42_1m", "share_of_atoms": 0.667, "formation_energy_eV_per_atom": -1.43, "structure_is_by_analogy": true}, {"formula": "KYSe2", "space_group": "R-3m", "share_of_atoms": 0.333, "formation_energy_eV_per_atom": -2.06, "structure_is_by_analogy": true}], "energy_above_that_mixture_meV_per_atom": 58}, "structure": {"cell": {"a": 18.871, "b": 4.127, "c": 8.186, "beta": 105}, "sites": [["K", "2a", 0, 0, 0], ["Ag", "4i", 0.3125, 0, 0.6763], ["Y", "2c", 0, 0, 0.5], ["Y", "4i", 0.3294, 0, 0.1828], ["Se", "4i", 0.1601, 0, 0.5622], ["Se", "4i", 0.1741, 0, 0.072], ["Se", "4i", 0.4846, 0, 0.2627]], "relaxed_in": "r²SCAN+rVV10", "before_relaxation": {"source": "a calculated one from the Alexandria database", "space_group": "C2/m", "cell": {"a": 19.742, "b": 4.153, "c": 8.231, "beta": 106.74}, "sites": [["K", "2a", 0, 0, 0], ["Ag", "4i", 0.2991, 0, 0.6841], ["Y", "2c", 0, 0, 0.5], ["Y", "4i", 0.3276, 0, 0.1891], ["Se", "4i", 0.1555, 0, 0.551], ["Se", "4i", 0.1762, 0, 0.0696], ["Se", "4i", 0.4769, 0, 0.2594]]}}, "notes_on_the_results": {"notes": ["DFT reaches this structure both by itself and after a learned potential has taken the relaxation's first steps. No distortion of lower symmetry was looked for, except any that an order of spins or orbitals brings, so the crystal may be unstable against one.", "Through its 5 Se, Ag shares edges with 4 Ag and 4 Y, and corners with 7 Y. Through its 6 Se, Y1 shares edges with 6 Y, and corners with 6 Ag. Through its 6 Se, Y2 shares edges with 4 Ag and 6 Y, and corners with 4 Ag. That count leaves out K.", "No moments survive from a start with parallel spins.", "The band gap is indirect, from the zone-boundary point k = (1, 0, −0.5) to the zone-boundary point k = (1, 0, 0). The least direct gap lies at a point near k = (0.83, 0, −0.53). Here k is in the reciprocal axes of the conventional cell."], "on_the_method": {"known_error": "On compounds with a large volume per atom in our tests, it missed measured formation enthalpies by 0.06 eV per atom and volumes by 1.7% on average. Its competing phases and elements may have used any of our builds. Put on one zero, their energies agreed within 0.13 meV per atom in nine of ten, but about one magnetic run in fifty ended in another state."}}, "run_times": {"relaxation_and_ground_state": ["The learned potential PET-MAD, first guess at the structure, which DFT may not use (12 atoms): 8 s on 4 vCPUs (AMD EPYC).", "r²SCAN+rVV10 single point, 2 runs (12 atoms, 36 k-points, spin-polarised): 34 to 36 s each on 4 vCPUs (Intel Xeon).", "r²SCAN+rVV10 single point (12 atoms, 135 k-points): 4 s on 16 vCPUs (AMD EPYC).", "r²SCAN+rVV10 relaxation, 2 runs (12 atoms): 12 s (25 k-points, 5 steps) and 17 s (36 k-points, 9 steps) on 16 vCPUs (Intel Xeon).", "r²SCAN+rVV10 single point with band energies, 2 runs (12 atoms, 36 k-points): 6 s (bands at 87 k-points) and 11 s (bands at 45 k-points) on 16 vCPUs.", "r²SCAN+rVV10 single point with band energies, 2 runs (12 atoms, 36 k-points): 13 s (bands at 11 k-points) and 17 s (bands at 22 k-points) on 4 vCPUs (Intel Xeon).", "Together these used 21 vCPU-minutes."]}}